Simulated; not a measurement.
{"formula": "UFe2Ni", "space_group": "P4/mmm", "property": "orbital make-up of the electronic states", "method": {"name": "r²SCAN, with Löwdin's projections of the states", "program": "our DFT code", "known_error": "In our tests on 61 crystals, our DFT code and VASP agreed within 0.05 eV on a centre and 1 point on a share nine times in ten, but another choice of orbitals often changes a share by 10 to 60% of itself, and typically moves a centre by 0.1 eV, or by 0.3 for an early metal's d and 0.7 for a metal's p."}, "notes": ["Our DFT code projects the states on free atoms' orbitals, made orthogonal by Löwdin's method, and our own script averages over energy, so counts and shares are approximate.", "A shell's centre is the mean energy of the middle 80% of its filled states, over all its element's atoms, and its marks are the means around their 10% and 90% points. Its count includes its share of the bonds, so a formally empty shell has one too.", "Energies are from the Fermi level, and states are counted down to −12 eV, or −17 for U 6d. A shell may have gaps between its marks, so its centre is a mean and needn't be a level. Weight in a distant band can pull a mark far out, and the centre too.", "In reality the 5f states of U are much changed by spin–orbit coupling and by correlation, which are left out, so their figures are only a rough guide.", "Densities of states are of both spins, and are converged to about 5%, except beside narrow peaks and in dips. Those at the Fermi level are averaged over about 0.1 eV, so beside a steep edge they take in its tail.", "The rest of the states lies in shells that aren't named, such as most elements' outer s, or in no orbital, as between the atoms. Most metals' empty p shells aren't projected on, so their neighbours' counts and shares take in part of that weight.", "The d shell of U is wide enough to take in part of the neighbours' states, so its weight in the filled states and at the Fermi level can be too high.", "The remaining notes are on the crystal's structure and ground state.", "r²SCAN puts the magnetic metals Cr, Fe and Co too low in energy beside many of their compounds, so one that has been made can seem unstable, most of all where that element is among its competing phases.", "A partly filled 5f shell has several states in r²SCAN, and a calculation can end in one that is up to 0.1 eV per atom above the lowest, with another gap and another ranking of the magnetic orders. In our tests, r²SCAN's volumes for metals with moments on uranium ran from 4% too small to 7% too large.", "DFT can miss strong correlation in the 5f bands of uranium, so the real states at the Fermi level may be quite different.", "r²SCAN can give a metal moments that are too large, or that the real one lacks, and can choose the wrong order."], "caution": "The crystal's structure or ground state is in some doubt; see the notes after the results.", "structure": {"cell": {"a": 3.828, "c": 3.715}, "sites": [["U", "1a", 0, 0, 0], ["Fe", "2e", 0, 0.5, 0.5], ["Ni", "1c", 0.5, 0.5, 0]], "relaxed_in": "r²SCAN", "starting_structure": "a calculated one from the Alexandria database"}, "values": {"filled_shells": {"U 6d": {"electrons_per_atom": 3.6, "centre_eV": -3.37, "lower_mark_eV": -5.0, "upper_mark_eV": -1.1}, "U 5f": {"electrons_per_atom": 3.0, "centre_eV": -1.4, "lower_mark_eV": -3.2, "upper_mark_eV": -0.3}, "Fe 3d": {"electrons_per_atom": 6.8, "centre_eV": -2.31, "lower_mark_eV": -4.1, "upper_mark_eV": -0.7}, "Ni 3d": {"electrons_per_atom": 8.7, "centre_eV": -2.45, "lower_mark_eV": -3.9, "upper_mark_eV": -1.1}}, "states_at_the_fermi_level_per_eV_per_atom": 0.83, "mean_states_per_eV_per_atom_in_ranges_from_the_fermi_level": {"−1.5 to 0 eV": 1.36, "−0.3 to 0 eV": 0.91, "0 to 0.3 eV": 0.62, "0 to 1.5 eV": 1.13}, "shares_at_the_fermi_level_percent": {"Fe 3d": 40, "U 5f": 34, "Ni 3d": 11, "U 6d": 7, "the rest": 8}, "states_at_the_fermi_level_per_eV_per_atom_of_its_element": {"U 6d": 0.22, "U 5f": 1.12, "Fe 3d": 0.67, "Ni 3d": 0.38}}, "ground_state": {"method": "r²SCAN", "program": "our DFT code", "energy_above_hull_meV_per_atom": 159, "magnetic_order": "ferrimagnetic"}, "notes_on_the_results": {"notes": ["Within 1.5 eV of the Fermi level the density of states, per eV and atom and averaged over about 0.1 eV, is highest (3.01) at the upper end of that range. Within 1.5 eV of the Fermi level it is lowest (0.45) at +0.30 eV.", "The remaining notes are on the crystal's structure and ground state.", "The ground state's moments on uranium are the spins alone, without the orbital moments that spin–orbit coupling brings. The real moments on uranium, and their order, may be quite different, and in many such metals they vanish."]}, "run_times": {"this_property": ["Our DFT code, r²SCAN single point with density of states (4 atoms, 810 k-points, 5,202-point k-mesh for the density of states, spin-polarised): 66 s on 4 vCPUs (Intel Xeon)."]}}